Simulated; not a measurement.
{"formula": "CaIn2Ge2", "space_group": "P-3m1", "property": "relaxed structure and formation energy", "method": {"name": "r²SCAN", "program": "dft", "known_error": "On alloys and other crystals with few anions or none in our tests, it missed measured formation enthalpies by 0.05 eV per atom and volumes by 1.5% on average. Its competing phases and elements may have used any of our builds. Put on one zero, their energies agreed within 0.13 meV per atom in nine of ten, but about one magnetic run in fifty ended in another state."}, "notes": ["A learned potential took the relaxation's first steps, and DFT finished it. No distortion of lower symmetry was looked for, except any that an order of spins or orbitals brings, so the crystal may be unstable against one.", "The hull is built from a list of measured and predicted phases of these elements, in the same method. Most of those were relaxed by a learned potential and then loosely by DFT, which in a few left the potential's cell as it was.", "The states at the Fermi level are averaged over about 0.1 eV.", "The formation energy is relative to fcc Ca, tetragonal In and diamond Ge.", "Our list of phases has no other structure of this formula, so none was compared."], "structure": {"cell": {"a": 4.441, "c": 7.338}, "sites": [["Ca", "1a", 0, 0, 0], ["In", "2d", "1/3", "2/3", 0.3598], ["Ge", "2d", "1/3", "2/3", 0.7607]], "relaxed_in": "r²SCAN", "before_relaxation": {"source": "a calculated one from the Alexandria database", "space_group": "P-3m1", "cell": {"a": 4.501, "c": 7.313}, "sites": [["Ca", "1a", 0, 0, 0], ["In", "2d", "1/3", "2/3", 0.3581], ["Ge", "2d", "1/3", "2/3", 0.7656]]}}, "values": {"formation_energy_eV_per_atom": -0.368, "energy_above_hull_meV_per_atom": 0, "cohesive_energy_eV_per_atom": 3.3, "band_gap_eV": 0.0, "states_at_fermi_level_per_eV_per_atom": 0.09, "unenhanced_sommerfeld_coefficient_mJ_per_K2_per_mol_of_atoms": 0.21, "density_g_per_cm3": 5.5, "volume_Å3_per_atom": 25.07, "magnetic_order": "none", "dimensions_of_bonding": 3, "is_polar": false, "nearest_neighbours_Å": {"In–Ge": 2.71, "Ca–Ge": 3.11}, "neighbours": {"Ca": "6 Ge at 3.11 Å and 6 In at 3.68 Å", "In": "4 Ge (3 at 2.71 and 1 at 2.94 Å), 3 In at 3.29 Å and 3 Ca at 3.68 Å", "Ge": "4 In (3 at 2.71 and 1 at 2.94 Å) and 3 Ca at 3.11 Å"}, "lowest_mixture_of_other_formulas": [{"formula": "CaIn2", "space_group": "P6_3/mmc", "share_of_atoms": 0.6, "formation_energy_eV_per_atom": -0.594, "structure_is_from": "the Materials Project"}, {"formula": "Ge", "share_of_atoms": 0.4}], "energy_above_that_mixture_meV_per_atom": -12}, "notes_on_the_results": {"notes": ["The relaxed crystal is itself among the listed phases, one built by analogy with a form of CaAl₂Ge₂.", "No moments survive from a start with parallel spins.", "Its electrons could fill whole bands, but these overlap the next by at least 0.80 eV."]}, "run_times": {"relaxation_and_ground_state": ["The learned potential PET-MAD, first guess at the structure, which DFT may not use (5 atoms): 15 s on 4 vCPUs (AMD EPYC).", "r²SCAN single point, 4 runs (5 atoms): from 6 s (288 k-points, light settings) to 11 s (847 k-points) on 4 vCPUs (AMD EPYC), summing to 31 s.", "r²SCAN relaxation (5 atoms, 375 k-points, 5 steps): 14 s on 4 vCPUs (AMD EPYC).", "r²SCAN single point with band energies (5 atoms, 450 k-points, bands at 237 k-points): 19 s on 4 vCPUs (AMD EPYC).", "Together these used 5.3 vCPU-minutes."]}}